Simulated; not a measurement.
{"formula": "K4HfO4", "space_group": "P-1", "property": "relaxed structure and formation energy", "method": {"name": "r²SCAN", "program": "dft", "known_error": "On oxides and halides in our tests, it missed measured formation enthalpies by 0.07 eV per atom and volumes by 1% on average. Its competing phases and elements may have used any of our builds. Put on one zero, their energies agreed within 0.13 meV per atom in nine of ten, but about one magnetic run in fifty ended in another state."}, "notes": ["A learned potential took the relaxation's first steps, and DFT finished it. No distortion of lower symmetry was looked for, except any that an order of spins or orbitals brings, so the crystal may be unstable against one.", "The values with spin–orbit coupling rest on a further run, with no atom moved. All the others leave it out.", "The hull is built from a list of measured and predicted phases of these elements, in the same method. Most of those were relaxed by a learned potential and then loosely by DFT, which in a few left the potential's cell as it was.", "In our tests the cohesive energies of 22 transition metals missed by 0.4 eV per atom on average, and a compound carries its elements' errors in proportion.", "A label such as K1 counts that element's sites, in the structure's order.", "The formation energy is relative to bcc K, hcp Hf and O₂ molecules.", "Our list of phases has no other structure of this formula, so none was compared.", "The relaxed crystal is itself among the listed phases, one from the Materials Project.", "The gap in r²SCAN is typically 20 to 30% too narrow, by our tests."], "values": {"formation_energy_eV_per_atom": -2.275, "energy_above_hull_meV_per_atom": 0, "cohesive_energy_eV_per_atom": 4.62, "band_gap_eV": 3.44, "gap_is_direct": false, "least_direct_gap_eV": 3.49, "density_g_per_cm3": 3.63, "volume_Å3_per_atom": 20.25, "magnetic_order": "none", "formation_energy_with_spin_orbit_eV_per_atom": -2.276, "band_gap_with_spin_orbit_eV": 3.44, "least_direct_gap_with_spin_orbit_eV": 3.49, "dimensions_of_bonding": 3, "is_polar": false, "nearest_neighbours_Å": {"Hf–O": 1.96, "K–O": 2.63}, "neighbours": {"K1": "5 O at 2.72 to 2.93 Å", "K2": "4 O at 2.63 to 2.69 Å [KO₄, with angles of 88 to 125°]", "K3": "5 O (4 at 2.67 to 2.77 and 1 at 3.31 Å) [1 more O at 3.85 Å]", "K4": "5 O at 2.67 to 2.87 Å [distorted KO₅ square pyramid]", "Hf": "4 O (3 at 1.96 and 1 at 1.97 Å) [HfO₄ tetrahedron, angles 106 to 114°]", "O1, O3 and O4": "1 Hf at 1.96 to 1.97 Å and 5 K at 2.67 to 2.93 Å", "O2": "1 Hf at 1.96 Å and 4 K (3 at 2.63 to 2.67 and 1 at 3.31 Å)"}, "shortest_distances_of_other_pairs_Å": {"K–K": 3.29, "K–Hf": 3.44}, "lowest_mixture_of_other_formulas": [{"formula": "K2HfO3", "space_group": "P6_3/mcm", "share_of_atoms": 0.667, "formation_energy_eV_per_atom": -2.722, "structure_is_from": "the Materials Project"}, {"formula": "K2O", "space_group": "Fm-3m", "share_of_atoms": 0.333, "formation_energy_eV_per_atom": -1.167, "structure_is_from": "the Materials Project"}], "energy_above_that_mixture_meV_per_atom": -72}, "structure": {"cell": {"a": 6.534, "b": 6.528, "c": 9.774, "alpha": 71.92, "beta": 80.25, "gamma": 67.09}, "sites": [["K", "2i", 0.2245, 0.4582, 0.114], ["K", "2i", 0.2391, 0.2603, 0.523], ["K", "2i", 0.2656, 0.9059, 0.329], ["K", "2i", 0.2724, 0.0145, 0.941], ["Hf", "2i", 0.2791, 0.6548, 0.7449], ["O", "2i", 0.0371, 0.7924, 0.8746], ["O", "2i", 0.145, 0.6565, 0.5799], ["O", "2i", 0.4584, 0.3443, 0.8557], ["O", "2i", 0.466, 0.8439, 0.6933]], "relaxed_in": "r²SCAN", "before_relaxation": {"source": "a calculated one from the Materials Project", "space_group": "P-1", "cell": {"a": 6.531, "b": 6.542, "c": 9.737, "alpha": 72.1, "beta": 80.04, "gamma": 66.93}, "sites": [["K", "2i", 0.2229, 0.459, 0.1163], ["K", "2i", 0.2408, 0.2611, 0.5263], ["K", "2i", 0.2603, 0.9133, 0.3306], ["K", "2i", 0.2738, 0.0142, 0.9411], ["Hf", "2i", 0.2786, 0.6539, 0.7455], ["O", "2i", 0.0388, 0.7897, 0.8777], ["O", "2i", 0.1379, 0.6607, 0.582], ["O", "2i", 0.4591, 0.3434, 0.8529], ["O", "2i", 0.4648, 0.8424, 0.6927]]}}, "notes_on_the_results": {"notes": ["No moments survive from a start with parallel spins.", "The band gap is indirect, from the zone-boundary point k = (0.5, 0.5, 0) to Γ. The least direct gap lies at Γ. Here k is in the reciprocal axes of the conventional cell."]}, "run_times": {"relaxation_and_ground_state": ["The learned potential PET-MAD, first guess at the structure, which DFT may not use (18 atoms): 14 s on 4 vCPUs (AMD EPYC).", "r²SCAN single point, 3 runs (18 atoms): from 6 s (18 k-points) to 33 s (120 k-points) on 4 vCPUs, summing to 63 s.", "r²SCAN relaxation (18 atoms, 32 k-points, 5 steps): 53 s on 4 vCPUs (Intel Xeon).", "r²SCAN single point with band energies (18 atoms, 32 k-points, bands at 130 k-points): 12 s on 16 vCPUs (AMD EPYC).", "r²SCAN single point with band energies (18 atoms, 32 k-points, bands at 29 k-points): 44 s on 4 vCPUs (Intel Xeon Platinum 8124M).", "r²SCAN+SOC single point with band energies (18 atoms, 18 k-points, bands at 13 k-points): 3 s on one H100 GPU.", "Together these used 15 vCPU-minutes and 3 s of an H100."]}}